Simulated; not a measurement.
{"formula": "LiAlB14", "space_group": "Imma", "property": "elastic stiffness", "method": {"name": "r²SCAN, from the stresses under strains of about 1% with the atoms relaxed, at 0 K", "program": "dft", "known_error": "In our tests of r²SCAN on semiconductors and insulators without moments, the bulk modulus was typically 6% from the measured one (167 crystals), and the shear modulus 4%, mostly too high (57)."}, "notes": ["The constants are the independent ones, in Voigt's notation, with x along a and y in the plane of a and b.", "The first three moduli are a polycrystal's, as Hill's means of Reuss's and Voigt's bounds, and they give the sound speeds and the Debye temperature. The hydrostatic bulk modulus is a single crystal's, in the limit of zero pressure. The minimum conductivity is Cahill's estimate of what vibrations alone would carry in the same solid fully disordered, at high temperature, and isn't the crystal's.", "An elastically stable crystal can still have unstable vibrations.", "The remaining notes are on the crystal's structure and ground state.", "The gap in r²SCAN is typically 20 to 30% too narrow, by our tests."], "structure": {"cell": {"a": 5.84, "b": 10.319, "c": 8.12}, "sites": [["Li", "4e", 0, 0.25, 0.6493], ["Al", "4c", 0.25, 0.25, 0.25], ["B", "8h", 0, 0.0856, 0.1696], ["B", "8h", 0, 0.1498, 0.3802], ["B", "8h", 0, 0.1665, 0.9678], ["B", "16j", 0.1589, 0.0622, 0.8357], ["B", "16j", 0.2489, 0.0799, 0.0435]], "relaxed_in": "r²SCAN", "starting_structure": "a calculated one from the Materials Project"}, "values": {"bulk_modulus_GPa": 200, "shear_modulus_GPa": 200, "young_modulus_GPa": 450, "poisson_ratio": 0.13, "elastically_stable": true, "elastic_constants_GPa": {"C11": 547, "C12": 44.9, "C13": 92.3, "C22": 458, "C23": 37.0, "C33": 461, "C44": 150, "C55": 256, "C66": 180}, "density_g_per_cm3": 2.51, "hydrostatic_bulk_modulus_GPa": 199, "bulk_modulus_bounds_GPa": [199, 202], "shear_modulus_bounds_GPa": [196, 203], "universal_anisotropy_index": 0.2, "bulk_over_shear_modulus": 1.0, "young_moduli_along_x_y_z_GPa": [525, 452, 443], "linear_compressibilities_along_x_y_z_per_TPa": [1.38, 1.91, 1.74], "longitudinal_sound_speed_km_per_s": 13.6, "transverse_sound_speed_km_per_s": 8.91, "mean_sound_speed_km_per_s": 9.76, "debye_temperature_K": 1476, "minimum_lattice_thermal_conductivity_W_per_m_K": 4.5}, "measured": ["Measured: density 2.46 g/cm³ (MgAlB14 type, directly measured density; slightly off-stoichiometric).", "Measured: density 2.46 g/cm³ (orthorhombic, 300 K)."], "ground_state": {"method": "r²SCAN", "program": "dft", "energy_above_hull_meV_per_atom": 0, "magnetic_order": "none"}, "run_times": {"this_property": ["r²SCAN relaxation in a fixed cell for the elastic constants, 7 runs (32 atoms, 75 k-points): from 7 s (1 step) to 18 s (5 steps) on 16 vCPUs (AMD EPYC), summing to 98 s."]}}